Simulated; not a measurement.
{"property": "XPS core-level shifts at a defect", "host": "tetragonal SrTiO₃", "formula": "SrTiO3", "space_group": "I4/mcm", "defect": "W on a site of Ti", "symbol": "W_Ti(+2)", "charge": 2, "series": ["Core-level shifts of the host's atoms around a guest on a site of Ti in tetragonal SrTiO₃"], "method": "Every value is calculated by DFT, and not measured, in the plane-wave PAW program VASP 6.6.1. The cell has 130 sites, on a lattice from r²SCAN in our DFT code, with one mean-value k-point, a cutoff of 410 eV and the PAW files O, Sr_sv, Ti_sv and W_sv. The start is the lowest state of this charge in an earlier search of many sites, shapes and spins, in r²SCAN and HSE06. Its relaxation is in the meta-GGA r²SCAN, as a closed shell. That state's bonds, charges and core levels are used to choose at most three atoms, within 5.5 Å of the defect. On that structure, r²SCAN, the screened hybrid HSE06 and the GGA PBEsol give each one's binding energy as the difference of two total energies (ΔSCF), without and with a whole core hole. Its electron leaves the cell, the valence electrons relax, and the atoms and the other core electrons are held. The hole has no spin, and there is no spin–orbit coupling. Such an energy holds a constant of the PAW file, so only its shift is given, from a reference in the same supercell. Our own code aligns each cell with the perfect one by its far atoms' core levels, and takes out the potential of a charged defect's images, as Kumagai and Oba's point charges (Phys. Rev. B 89, 195205) in the crystal's calculated static permittivity. Bader charges are from critic2, with the smooth valence density summed in the whole density's basins, so they can differ from all-electron ones. The warm-ups start from neutral atoms' density, which in a charged cell draws a harmless warning from VASP's mixer (BRMIX).", "definitions": "A positive shift is to a higher binding energy. It's that between two peaks of one sample, with one Fermi level, in the limit of few defects. A defect that moves the Fermi level also moves all the peaks together, which isn't counted. A charged defect's own potential is counted, with no screening by free carriers or by a nearby defect of the other sign. The initial-state part is from the Kohn–Sham core level in the ground state, and the screening part is the rest, which is negative where the electrons screen the hole better than at the reference. The final state is the one that an SCF with a closed shell reached, and there are no satellites, widths or intensities. Few atoms lie beside a dilute defect, so a shift doesn't show that its peak could be seen. A small v is a vacancy.", "lab_check": "This method missed its lab check, whose mark was a mean miss of 25%. On 36 shifts of a host's atom with one or two known bonds changed, r²SCAN's mean miss was 0.63 eV, or 56% of the measured shifts' mean size (59% in HSE06 and 52% in PBEsol). Of the 34 that were measured at 0.3 eV or more, it gave 33 the right sign and 1 almost no shift, but it gave the smaller shift of Si–H in silicon the wrong sign. All are lines of O, C, Si, Ge or As, so no metal's line was checked, and none was measured at a lone defect in a bulk crystal. They are of the same bond at a surface, at an interface or in a film, where its strain, screening and charge differ. Our shift was too large in 13 of the 14 where our defect was charged (mostly O–H), and too small in 15 of the 22 where it was neutral. On 6 shifts between two forms of a guest, mostly in heavily doped or implanted samples, r²SCAN's mean miss was 2.55 eV (89%), with every sign right. Most of that miss is from two shifts in SiO₂ between forms of opposite charge, which it made about 2.5 times too large.", "known_error": "In our tests in r²SCAN, a cell about twice as large moved 35 shifts at 16 charged defects by a mean 0.02 eV (1.5% of their mean size) and at most 0.08, and 12 shifts at 6 neutral ones by a mean 0.04 eV (6%) and at most 0.15, at a deep defect in silicon. A cutoff of 600 eV with harder PAW files for the light elements moved 20 shifts by a mean 0.01 eV (0.7%). Like atoms' core levels in the perfect cells differ by up to 0.04 eV, and mostly by under 0.01, so a shift of under 0.1 eV means little. Searching 47 defects again, with three times the random moves, found a state that was over 0.1 eV lower at 5 of their 154 stable charges (3%), all in oxides.", "notes": ["W's own line isn't given, as this defect is the reference for W's other forms in this crystal."], "lines": [{"line": "O 1s", "atom": "O2", "which": "the O whose bonds the defect changes most, or one of several such, which is on or near a site of its own, 1.9 Å from the nearest part of the defect", "neighbours_in_r²SCAN": "1 W at 1.91 Å, 1 Ti at 2.08 Å and 4 Sr at 2.72 to 2.92 Å", "Bader_charge_in_r²SCAN_e": -1.26, "against": "the line of O on the same kind of site in the perfect crystal", "shift_eV": {"r²SCAN": 0.69, "HSE06": 0.72, "PBEsol": 0.62}, "shift_from_the_mean_line_of_all_its_sites_eV": {"r²SCAN": 0.69, "HSE06": 0.72, "PBEsol": 0.62}, "agreement_between_methods": "The three methods agree on the sign. They span 0.10 eV, or 15% of their mean size.", "parts_in_r²SCAN_eV": {"initial_state": 0.65, "screening": 0.04}, "alignment_and_images_included_in_r²SCAN_eV": 0.06, "reference_sites_in_r²SCAN": [{"is_this_atom's": true, "share": 0.67, "neighbours": "2 Ti at 1.96 Å and 4 Sr at 2.67 to 2.85 Å", "Bader_charge_e": -1.31, "shift_from_the_mean_eV": 0.0}, {"share": 0.33, "neighbours": "2 Ti at 1.96 Å and 4 Sr at 2.76 Å", "Bader_charge_e": -1.31, "shift_from_the_mean_eV": 0.01}]}, {"line": "Ti 2p", "atom": "Ti19", "which": "of the Ti at and around the defect, the one with the largest initial-state shift, which is on or near a site of its own, 5.5 Å from the nearest part of the defect", "neighbours_in_r²SCAN": "6 O at 1.93 to 1.98 Å", "Bader_charge_in_r²SCAN_e": 2.3, "against": "the line of Ti in the perfect crystal", "shift_eV": {"r²SCAN": 0.06, "HSE06": 0.06, "PBEsol": 0.06}, "agreement_between_methods": "The three methods agree that it's within 0.1 eV of zero. They span 0.00 eV.", "parts_in_r²SCAN_eV": {"initial_state": 0.04, "screening": 0.02}, "alignment_and_images_included_in_r²SCAN_eV": 0.05, "reference_sites_in_r²SCAN": [{"neighbours": "6 O at 1.96 Å", "Bader_charge_e": 2.29}]}], "structure_in_r²SCAN": {"shape": "One W lies on a 6-fold site of Ti, with 6 O at 1.91 to 1.92 Å.", "largest_force_eV_per_Å": 0.02, "triplet_above_the_closed_shell_at_this_structure_and_k_point_eV": 2.53, "nearest_and_most_shifted_atoms": {"columns": "atom, x, y and z (Å from the defect's middle), Bader charge (e), and initial-state shift (eV; O 1s, Sr 3d and Ti 2p) from its own site in the perfect crystal, or for one of the defect's own atoms from its reference", "rows": ["W1 0.000 0.000 0.000 +3.03 –", "O2 1.291 1.405 -0.061 -1.26 +0.65", "O3 -0.017 -0.087 -1.908 -1.26 +0.64", "O4 1.403 -1.296 0.055 -1.26 +0.65", "O5 -1.414 1.292 -0.043 -1.27 +0.64", "O6 -1.300 -1.405 0.077 -1.27 +0.63", "O7 0.008 0.085 1.919 -1.27 +0.60", "Sr8 -2.804 -0.003 1.986 +1.64 +0.04", "Sr9 0.005 2.815 1.981 +1.64 +0.03", "Sr10 0.006 -2.813 1.987 +1.64 +0.03", "Sr11 2.814 -0.002 1.988 +1.64 +0.03", "Sr12 -2.801 0.006 -2.008 +1.64 +0.03", "Sr13 0.005 -2.810 -1.998 +1.64 +0.03", "Sr14 2.813 0.008 -2.000 +1.64 +0.03", "Sr15 0.007 2.813 -2.003 +1.64 +0.03", "Ti16 -2.794 -2.819 -0.019 +2.30 +0.03", "O17 4.069 1.322 -0.025 -1.29 +0.09", "O18 -4.077 -1.324 0.043 -1.29 +0.09", "Ti19 2.745 2.733 3.894 +2.30 +0.04"]}, "primitive_cell_Å": ["-5.5178 0.0000 0.0000", "0.0000 -5.5178 0.0000", "2.7589 2.7589 3.9129"], "supercell_matrix": [[-2, 1, 0], [-1, -1, 1], [2, 1, 3]], "nearest_image_Å": 12.3}, "run_times": ["r²SCAN relaxation in VASP, with core levels and a triplet's single point (130 atoms): 1,714 s on 16 vCPUs (AMD EPYC).", "r²SCAN relaxation of the perfect cell in VASP, with core levels and Bader charges (130 atoms): 259 s on 16 vCPUs (AMD EPYC).", "r²SCAN single point in VASP, and its Bader charges in critic2, 2 runs (130 atoms): 301 to 336 s each on 16 vCPUs (AMD EPYC).", "r²SCAN single points without a core hole and with each, in VASP, from a semilocal warm-up, 3 runs (130 atoms): 551 to 1,489 s each on 16 vCPUs (AMD EPYC).", "HSE06 single point without a core hole, in VASP, from a semilocal warm-up, 2 runs (130 atoms): 1,289 to 1,361 s each on 16 vCPUs (AMD EPYC).", "HSE06 single point with a core hole, in VASP, from a semilocal warm-up, 5 runs (130 atoms): 908 to 1,941 s each on 16 vCPUs (AMD EPYC).", "PBEsol single points without a core hole and with each, in VASP, from a semilocal warm-up, 3 runs (130 atoms): 331 to 534 s each on 16 vCPUs (AMD EPYC).", "PBEsol single point without a core hole, in VASP, from a semilocal warm-up (130 atoms): 203 s on 16 vCPUs (AMD EPYC)."]}